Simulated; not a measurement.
{"formula": "Tl2MnBr4", "space_group": "P2_1/m", "property": "magnetic ground state among collinear orders", "method": {"name": "r²SCAN+U+rVV10 (U = 1.7 eV on Mn)", "program": "dft", "known_error": "On oxides and halides with a U in our tests, it told rightly whether a magnet has a net moment or is an antiferromagnet in 158 of 184, missed measured ordered moments by 0.3 μB on average, and gave an order to 10 of 11 that really have none. Its competing phases and elements may have used any of our builds. Put on one zero, their energies agreed within 0.13 meV per atom in nine of ten, but about one magnetic run in fifty ended in another state."}, "notes": ["The moments are spins alone, and a site's is that within a sphere whose radius is about 0.4 of its atom's shortest bond.", "A label such as Br3 counts that element's sites, in the structure's order.", "The values with spin–orbit coupling rest on a further run, with no atom moved and the spins started along c. All the others leave it out.", "In our tests on five chlorides and bromides, the gap in r²SCAN with a U was up to 1.5 eV too narrow.", "With spin–orbit coupling a gap in r²SCAN+U+rVV10 is usually too narrow, so it needn't be nearer the real one than the gap without."], "caution": "Some of these results are doubtful; see the notes after them.", "values": {"magnetic_order": "antiferromagnetic", "kind_of_order_is_decided_in_this_method": true, "net_moment_μB_per_formula_unit": 0.0, "site_moments_μB": {"Mn": [4.38, -4.38], "Br3": [0.03, -0.03]}, "with_spin_orbit": {"sizes_of_spin_moments_μB": {"Mn": 4.38}}, "without_it_on_the_same_k_points": {"sizes_of_spin_moments_μB": {"Mn": 4.38}}, "list_of_orders": [{"order": "spins opposed in half of the Mn–Mn pairs at 5.89 Å, half at 6.43 Å, half at 6.77 Å and all at 7.15 Å", "energy_meV_per_magnetic_atom": -1.0}, {"order": "spins opposed in half of the Mn–Mn pairs at 5.89 Å, half at 6.43 Å, half at 6.77 Å and none at 7.15 Å", "energy_meV_per_magnetic_atom": -0.8}, {"order": "the ground state's order (spins opposed in all of the Mn–Mn pairs at 5.89 Å, all at 6.43 Å, all at 6.77 Å and none at 7.15 Å)", "energy_meV_per_magnetic_atom": -0.8}, {"order": "spins opposed in all of the Mn–Mn pairs at 5.89 Å, none at 6.43 Å, none at 6.77 Å and all at 7.15 Å", "energy_meV_per_magnetic_atom": -0.7}, {"order": "parallel spins", "energy_meV_per_magnetic_atom": 0}]}, "structure": {"cell": {"a": 7.15, "b": 7.352, "c": 9.288, "beta": 109.24}, "sites": [["Tl", "2e", 0.2055, 0.25, 0.0438], ["Tl", "2e", 0.272, 0.25, 0.575], ["Mn", "2e", 0.7845, 0.25, 0.2081], ["Br", "2e", 0.5687, 0.25, 0.3696], ["Br", "2e", 0.6047, 0.25, 0.9272], ["Br", "4f", -0.0247, 0.0092, 0.7237]], "relaxed_in": "r²SCAN+U+rVV10 (U = 1.7 eV on Mn)", "starting_structure": "a calculated one from the Alexandria database"}, "ground_state": {"method": "r²SCAN+U+rVV10", "program": "dft", "energy_above_hull_meV_per_atom": 49}, "notes_on_the_results": {"notes": ["By their coarse meshes of k-points, the list's energies can be several meV off.", "Spins are opposed in all of the Mn–Mn pairs at 5.89 Å and in all at 6.43 Å. The spins form alternating (010) layers, 3.7 Å apart.", "This is the lowest state found from ten collinear starts. The list's distances and energies, per Mn, are from rougher runs with fewer k-points, on the structure relaxed from parallel spins. With the full k-points, and relaxed only where that promised a gain, this state lies 0.8 meV per Mn below parallel spins. Relaxing this order promised next to no gain, so its structure is the one to which the parallel start relaxed. The order that is lowest in the list has no final run to set against this one, so the pattern of the opposed spins is in doubt. The list leaves out further states, from −0.7 up."]}}